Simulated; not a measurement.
{"formula": "La2CuPtO6", "space_group": "P2_1/m", "property": "Bader charges", "method": {"name": "r²SCAN+U (U = 3 eV on Cu), with Bader's analysis of the density", "program": "our DFT code", "known_error": "In our tests on over 100 crystals, our DFT code's and VASP's mean charges of an element differed by 0.01 e in the median, and by about 0.3 e at most, in perchlorates, where our DFT code's match a calculation with all the electrons."}, "notes": ["Sites are numbered by element in the order of the structure's list, and are given only where an element's atoms differ by 0.05 e or more.", "A Bader charge is not an oxidation state: in a salt it's usually smaller, and in an alloy it also counts how the atoms share the space.", "Our own script averages the atoms' charges, and gives any maximum of the density on a bond between two like atoms of a non-metal or metalloid to those atoms.", "The values leave out spin–orbit coupling.", "The remaining notes are on the crystal's structure and ground state.", "In our tests on ten oxides and oxychlorides of divalent Cu, the gap in r²SCAN with a U missed measured ones by 0.4 eV on average, and was from 1.0 too narrow to 0.4 too wide.", "r²SCAN+U can choose the wrong magnetic order, or give one to a crystal that really has none.", "Where Cu is beyond divalent, the gap and the moments can be false: r²SCAN with a U gave both to LaCuO₃, whose films are paramagnetic metals (Wang et al., arXiv:2504.07369, 2025)."], "structure": {"cell": {"a": 7.666, "b": 7.654, "c": 8.592, "beta": 90.86}, "sites": [["La", "2e", 0.215, 0.25, 0.2472], ["La", "2e", 0.2299, 0.25, 0.8007], ["La", "2e", 0.723, 0.25, 0.7862], ["La", "2e", 0.725, 0.25, 0.2319], ["Cu", "2a", 0, 0, 0], ["Cu", "2b", 0.5, 0, 0], ["Pt", "2c", 0, 0, 0.5], ["Pt", "2d", 0.5, 0, 0.5], ["O", "2e", 0.0788, 0.25, 0.54], ["O", "2e", 0.4796, 0.25, 0.4199], ["O", "2e", 0.5372, 0.25, 0.0115], ["O", "2e", 0.9609, 0.25, 0.9769], ["O", "4f", 0.044, 0.5416, 0.73], ["O", "4f", 0.2485, 0.5383, 0.4255], ["O", "4f", 0.2503, 0.0388, 0.0339], ["O", "4f", 0.4515, 0.0442, 0.7283]], "relaxed_in": "r²SCAN+U (U = 3 eV on Cu)", "starting_structure": "a guess, made by putting other elements into another crystal's structure, and relaxing or resizing it with learned potentials"}, "values": {"mean_charges_e": {"La": 2.16, "Cu": 1.16, "Pt": 1.55, "O": -1.17}, "charges_of_unlike_sites_e": {"O1": -1.05, "O2": -1.05, "O3": -1.26, "O4": -1.28, "O5": -1.2, "O6": -1.05, "O7": -1.27, "O8": -1.2}, "mean_basin_volumes_Å3": {"La": 17.5, "Cu": 8.6, "Pt": 12.9, "O": 11.6}}, "ground_state": {"method": "r²SCAN+U", "program": "our DFT code", "energy_above_hull_meV_per_atom": 0, "magnetic_order": "antiferromagnetic"}, "run_times": {"this_property": ["Our DFT code, r²SCAN+U single point with Bader charges (40 atoms, 90 k-points, spin-polarised): 2.8 min on 16 vCPUs (AMD EPYC)."]}}